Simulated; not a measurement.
{"series": "on α-cristobalite SiO₂(101) with 4.9 single silanols per nm²: first MCl₅ binds at O–H and loses Cl as HCl; and in this step H₂O₂ replaces the grafted group's Cl with OOH, releasing HCl", "what_changes": "the central atom M", "about": "These values are gathered from the members' own records, and the series may have further members that aren't given here. A pair of members is compared in the methods that have both. The methods disagree on it if two put it in opposite orders, each by more than any stated margin, and it's otherwise too close to tell if one is within that margin. Signs are counted likewise. A percentage is null where the mean size is within the margin. Agreement between methods doesn't show that they're right.", "quantities": [{"quantity": "the barrier from the lowest earlier minimum on the surface to the saddle, in eV", "methods_and_checks": ["Plane-wave PAW DFT on slabs in the DFT code, with no zero-point terms. A learned potential proposed the structures, r²SCAN+rVV10 converged them, and any other method is a single point on those. This sort of step missed our check against measurements. Against 4 measured apparent activation energies, of silanes with silica's OH and of water with Al–CH₃, with zero-point terms added, r²SCAN+rVV10 was off by 0.27 eV on average (31% of their mean size), and too low in 2. On the same structures the error was 0.26 eV (30%) in HSE06-D3(BJ), 0.28 eV (33%) in rev-vdW-DF2, 0.48 eV (56%) in RPBE. Of 5 differences over 0.3 eV between those cases, r²SCAN+rVV10 had the right sign in 3, and was off by 0.45 eV (55%) on average. One reference was measured in supercritical CO₂, and one is our slope through two measured rates. No barrier of a metal precursor, or on a nitride, was checked. As a rough test of energies, one molecule's ligand exchanges in r²SCAN+rVV10 released this share of a whole cycle's measured heat, which includes the film's condensation: 72% for Al₂O₃. RPBE has no dispersion term, so can put a state that dispersion binds, as it does a large adsorbed molecule, far too high. The methods' agreement is therefore also counted without it. A value “on a cluster” is a hybrid's on the slab, corrected to the named method on a cluster that is cut from it, and so isn't independent of that hybrid's."], "members": [{"member": "Mo", "note": "Its own record lists a doubt. Its saddle is very loose, or another motion's.", "r²SCAN+rVV10": 0.85, "CCSD(T) on a cluster": 0.98, "HSE06-D3(BJ)": 0.96, "rev-vdW-DF2": 0.78, "RPBE": 0.72, "ωB97M-V on a cluster": 0.97}, {"member": "W", "note": "Its own record lists a doubt. Its saddle is very loose, or another motion's.", "r²SCAN+rVV10": 1.12, "HSE06-D3(BJ)": 1.18, "rev-vdW-DF2": 0.95, "RPBE": 0.7, "ωB97M-V on a cluster": 1.24}], "agreement": {"margin": 0.03, "all methods but CCSD(T) on a cluster and RPBE and ωB97M-V on a cluster": {"on_each_member's_sign": {"agree": 2, "disagree": 0}, "on_each_pair's_order": {"agree": 1, "disagree": 0}}, "all methods": {"on_each_member's_sign": {"agree": 2, "disagree": 0}, "on_each_pair's_order": {"agree": 0, "disagree": 0, "too_close_to_tell": 1}}, "HSE06-D3(BJ) against r²SCAN+rVV10": {"on_each_member's_sign": {"agree": 2, "disagree": 0}, "on_each_pair's_order": {"agree": 1, "disagree": 0}, "mean_difference": 0.085, "mean_absolute_difference_as_percent_of_the_mean_size": 8.6, "mean_absolute_difference_in_changes_between_members_as_percent_of_their_mean_size": 18.5}, "rev-vdW-DF2 against r²SCAN+rVV10": {"on_each_member's_sign": {"agree": 2, "disagree": 0}, "on_each_pair's_order": {"agree": 1, "disagree": 0}, "mean_difference": -0.12, "mean_absolute_difference_as_percent_of_the_mean_size": 12.2, "mean_absolute_difference_in_changes_between_members_as_percent_of_their_mean_size": 37.0}, "RPBE against r²SCAN+rVV10": {"on_each_member's_sign": {"agree": 2, "disagree": 0}, "on_each_pair's_order": {"agree": 0, "disagree": 0, "too_close_to_tell": 1}, "mean_difference": -0.275, "mean_absolute_difference_as_percent_of_the_mean_size": 27.9, "mean_absolute_difference_in_changes_between_members_as_percent_of_their_mean_size": 107.4}, "ωB97M-V on a cluster against r²SCAN+rVV10": {"on_each_member's_sign": {"agree": 2, "disagree": 0}, "on_each_pair's_order": {"agree": 1, "disagree": 0}, "mean_difference": 0.12, "mean_absolute_difference_as_percent_of_the_mean_size": 12.2, "mean_absolute_difference_in_changes_between_members_as_percent_of_their_mean_size": 0.0}}}, {"quantity": "the largest rise on the whole way from the reactants to the products, any desorption included, in eV", "methods_and_checks": ["Plane-wave PAW DFT on slabs in the DFT code, with no zero-point terms. A learned potential proposed the structures, r²SCAN+rVV10 converged them, and any other method is a single point on those. This sort of step missed our check against measurements. Against 4 measured apparent activation energies, of silanes with silica's OH and of water with Al–CH₃, with zero-point terms added, r²SCAN+rVV10 was off by 0.27 eV on average (31% of their mean size), and too low in 2. On the same structures the error was 0.26 eV (30%) in HSE06-D3(BJ), 0.28 eV (33%) in rev-vdW-DF2, 0.48 eV (56%) in RPBE. Of 5 differences over 0.3 eV between those cases, r²SCAN+rVV10 had the right sign in 3, and was off by 0.45 eV (55%) on average. One reference was measured in supercritical CO₂, and one is our slope through two measured rates. No barrier of a metal precursor, or on a nitride, was checked. As a rough test of energies, one molecule's ligand exchanges in r²SCAN+rVV10 released this share of a whole cycle's measured heat, which includes the film's condensation: 72% for Al₂O₃. RPBE has no dispersion term, so can put a state that dispersion binds, as it does a large adsorbed molecule, far too high. The methods' agreement is therefore also counted without it. A value “on a cluster” is a hybrid's on the slab, corrected to the named method on a cluster that is cut from it, and so isn't independent of that hybrid's."], "members": [{"member": "Mo", "note": "Its own record lists a doubt.", "r²SCAN+rVV10": 1.11, "CCSD(T) on a cluster": 1.13, "HSE06-D3(BJ)": 1.11, "rev-vdW-DF2": 0.94, "RPBE": 0.72, "ωB97M-V on a cluster": 1.17}, {"member": "W", "note": "Its own record lists a doubt.", "r²SCAN+rVV10": 1.21, "HSE06-D3(BJ)": 1.23, "rev-vdW-DF2": 1.05, "RPBE": 0.7, "ωB97M-V on a cluster": 1.24}], "agreement": {"margin": 0.03, "all methods but CCSD(T) on a cluster and RPBE and ωB97M-V on a cluster": {"on_each_member's_sign": {"agree": 2, "disagree": 0}, "on_each_pair's_order": {"agree": 1, "disagree": 0}}, "all methods": {"on_each_member's_sign": {"agree": 2, "disagree": 0}, "on_each_pair's_order": {"agree": 0, "disagree": 0, "too_close_to_tell": 1}}, "HSE06-D3(BJ) against r²SCAN+rVV10": {"on_each_member's_sign": {"agree": 2, "disagree": 0}, "on_each_pair's_order": {"agree": 1, "disagree": 0}, "mean_difference": 0.01, "mean_absolute_difference_as_percent_of_the_mean_size": 0.9, "mean_absolute_difference_in_changes_between_members_as_percent_of_their_mean_size": 20.0}, "rev-vdW-DF2 against r²SCAN+rVV10": {"on_each_member's_sign": {"agree": 2, "disagree": 0}, "on_each_pair's_order": {"agree": 1, "disagree": 0}, "mean_difference": -0.165, "mean_absolute_difference_as_percent_of_the_mean_size": 14.2, "mean_absolute_difference_in_changes_between_members_as_percent_of_their_mean_size": 10.0}, "RPBE against r²SCAN+rVV10": {"on_each_member's_sign": {"agree": 2, "disagree": 0}, "on_each_pair's_order": {"agree": 0, "disagree": 0, "too_close_to_tell": 1}, "mean_difference": -0.45, "mean_absolute_difference_as_percent_of_the_mean_size": 38.8, "mean_absolute_difference_in_changes_between_members_as_percent_of_their_mean_size": 120.0}, "ωB97M-V on a cluster against r²SCAN+rVV10": {"on_each_member's_sign": {"agree": 2, "disagree": 0}, "on_each_pair's_order": {"agree": 1, "disagree": 0}, "mean_difference": 0.045, "mean_absolute_difference_as_percent_of_the_mean_size": 3.9, "mean_absolute_difference_in_changes_between_members_as_percent_of_their_mean_size": 30.0}}}, {"quantity": "the saddle's energy from the gas, in eV", "methods_and_checks": ["Plane-wave PAW DFT on slabs in the DFT code, with no zero-point terms. A learned potential proposed the structures, r²SCAN+rVV10 converged them, and any other method is a single point on those. This sort of step missed our check against measurements. Against 4 measured apparent activation energies, of silanes with silica's OH and of water with Al–CH₃, with zero-point terms added, r²SCAN+rVV10 was off by 0.27 eV on average (31% of their mean size), and too low in 2. On the same structures the error was 0.26 eV (30%) in HSE06-D3(BJ), 0.28 eV (33%) in rev-vdW-DF2, 0.48 eV (56%) in RPBE. Of 5 differences over 0.3 eV between those cases, r²SCAN+rVV10 had the right sign in 3, and was off by 0.45 eV (55%) on average. One reference was measured in supercritical CO₂, and one is our slope through two measured rates. No barrier of a metal precursor, or on a nitride, was checked. As a rough test of energies, one molecule's ligand exchanges in r²SCAN+rVV10 released this share of a whole cycle's measured heat, which includes the film's condensation: 72% for Al₂O₃. RPBE has no dispersion term, so can put a state that dispersion binds, as it does a large adsorbed molecule, far too high. The methods' agreement is therefore also counted without it. A value “on a cluster” is a hybrid's on the slab, corrected to the named method on a cluster that is cut from it, and so isn't independent of that hybrid's."], "members": [{"member": "Mo", "note": "Its own record lists a doubt. Its saddle is very loose, or another motion's.", "r²SCAN+rVV10": -0.3, "CCSD(T) on a cluster": -0.04, "HSE06-D3(BJ)": 0.03, "rev-vdW-DF2": -0.23, "RPBE": 0.5, "ωB97M-V on a cluster": -0.01}, {"member": "W", "note": "Its own record lists a doubt. Its saddle is very loose, or another motion's.", "r²SCAN+rVV10": -0.15, "HSE06-D3(BJ)": -0.03, "rev-vdW-DF2": -0.23, "RPBE": -0.06, "ωB97M-V on a cluster": 0.07}], "agreement": {"margin": 0.03, "all methods but CCSD(T) on a cluster and RPBE and ωB97M-V on a cluster": {"on_each_member's_sign": {"agree": 0, "disagree": 0, "too_close_to_tell": 2}, "on_each_pair's_order": {"agree": 0, "disagree": 1}}, "all methods": {"on_each_member's_sign": {"agree": 0, "disagree": 2}, "on_each_pair's_order": {"agree": 0, "disagree": 1}}, "HSE06-D3(BJ) against r²SCAN+rVV10": {"on_each_member's_sign": {"agree": 0, "disagree": 0, "too_close_to_tell": 2}, "on_each_pair's_order": {"agree": 0, "disagree": 1}, "mean_difference": 0.225, "mean_absolute_difference_as_percent_of_the_mean_size": 100.0, "mean_absolute_difference_in_changes_between_members_as_percent_of_their_mean_size": 140.0}, "rev-vdW-DF2 against r²SCAN+rVV10": {"on_each_member's_sign": {"agree": 2, "disagree": 0}, "on_each_pair's_order": {"agree": 0, "disagree": 0, "too_close_to_tell": 1}, "mean_difference": -0.005, "mean_absolute_difference_as_percent_of_the_mean_size": 33.3, "mean_absolute_difference_in_changes_between_members_as_percent_of_their_mean_size": 100.0}, "RPBE against r²SCAN+rVV10": {"on_each_member's_sign": {"agree": 1, "disagree": 1}, "on_each_pair's_order": {"agree": 0, "disagree": 1}, "mean_difference": 0.445, "mean_absolute_difference_as_percent_of_the_mean_size": 197.8, "mean_absolute_difference_in_changes_between_members_as_percent_of_their_mean_size": 473.3}, "ωB97M-V on a cluster against r²SCAN+rVV10": {"on_each_member's_sign": {"agree": 0, "disagree": 1, "too_close_to_tell": 1}, "on_each_pair's_order": {"agree": 1, "disagree": 0}, "mean_difference": 0.255, "mean_absolute_difference_as_percent_of_the_mean_size": 113.3, "mean_absolute_difference_in_changes_between_members_as_percent_of_their_mean_size": 46.7}}}, {"quantity": "the adsorption energy, in eV", "methods_and_checks": ["Plane-wave PAW DFT on slabs in the DFT code, with no zero-point terms. A learned potential proposed the structures, r²SCAN+rVV10 converged them, and any other method is a single point on those. This sort of step missed our check against measurements. Against 4 measured apparent activation energies, of silanes with silica's OH and of water with Al–CH₃, with zero-point terms added, r²SCAN+rVV10 was off by 0.27 eV on average (31% of their mean size), and too low in 2. On the same structures the error was 0.26 eV (30%) in HSE06-D3(BJ), 0.28 eV (33%) in rev-vdW-DF2, 0.48 eV (56%) in RPBE. Of 5 differences over 0.3 eV between those cases, r²SCAN+rVV10 had the right sign in 3, and was off by 0.45 eV (55%) on average. One reference was measured in supercritical CO₂, and one is our slope through two measured rates. No barrier of a metal precursor, or on a nitride, was checked. As a rough test of energies, one molecule's ligand exchanges in r²SCAN+rVV10 released this share of a whole cycle's measured heat, which includes the film's condensation: 72% for Al₂O₃. RPBE has no dispersion term, so can put a state that dispersion binds, as it does a large adsorbed molecule, far too high. The methods' agreement is therefore also counted without it. A value “on a cluster” is a hybrid's on the slab, corrected to the named method on a cluster that is cut from it, and so isn't independent of that hybrid's."], "members": [{"member": "Mo", "note": "Its own record lists a doubt.", "r²SCAN+rVV10": -1.15, "CCSD(T) on a cluster": -1.02, "HSE06-D3(BJ)": -0.94, "rev-vdW-DF2": -1.0, "RPBE": -0.22, "ωB97M-V on a cluster": -0.98}, {"member": "W", "note": "Its own record lists a doubt. In its adsorbed state a bond of the surface's own has already changed.", "r²SCAN+rVV10": -1.27, "HSE06-D3(BJ)": -1.21, "rev-vdW-DF2": -1.18, "RPBE": -0.76, "ωB97M-V on a cluster": -1.17}], "agreement": {"margin": 0.03, "all methods but CCSD(T) on a cluster and RPBE and ωB97M-V on a cluster": {"on_each_member's_sign": {"agree": 2, "disagree": 0}, "on_each_pair's_order": {"agree": 1, "disagree": 0}}, "all methods": {"on_each_member's_sign": {"agree": 2, "disagree": 0}, "on_each_pair's_order": {"agree": 1, "disagree": 0}}, "HSE06-D3(BJ) against r²SCAN+rVV10": {"on_each_member's_sign": {"agree": 2, "disagree": 0}, "on_each_pair's_order": {"agree": 1, "disagree": 0}, "mean_difference": 0.135, "mean_absolute_difference_as_percent_of_the_mean_size": 11.2, "mean_absolute_difference_in_changes_between_members_as_percent_of_their_mean_size": 125.0}, "rev-vdW-DF2 against r²SCAN+rVV10": {"on_each_member's_sign": {"agree": 2, "disagree": 0}, "on_each_pair's_order": {"agree": 1, "disagree": 0}, "mean_difference": 0.12, "mean_absolute_difference_as_percent_of_the_mean_size": 9.9, "mean_absolute_difference_in_changes_between_members_as_percent_of_their_mean_size": 50.0}, "RPBE against r²SCAN+rVV10": {"on_each_member's_sign": {"agree": 2, "disagree": 0}, "on_each_pair's_order": {"agree": 1, "disagree": 0}, "mean_difference": 0.72, "mean_absolute_difference_as_percent_of_the_mean_size": 59.5, "mean_absolute_difference_in_changes_between_members_as_percent_of_their_mean_size": 350.0}, "ωB97M-V on a cluster against r²SCAN+rVV10": {"on_each_member's_sign": {"agree": 2, "disagree": 0}, "on_each_pair's_order": {"agree": 1, "disagree": 0}, "mean_difference": 0.135, "mean_absolute_difference_as_percent_of_the_mean_size": 11.2, "mean_absolute_difference_in_changes_between_members_as_percent_of_their_mean_size": 58.3}}}, {"quantity": "the reaction energy, in eV", "methods_and_checks": ["Plane-wave PAW DFT on slabs in the DFT code, with no zero-point terms. A learned potential proposed the structures, r²SCAN+rVV10 converged them, and any other method is a single point on those. This sort of step missed our check against measurements. Against 4 measured apparent activation energies, of silanes with silica's OH and of water with Al–CH₃, with zero-point terms added, r²SCAN+rVV10 was off by 0.27 eV on average (31% of their mean size), and too low in 2. On the same structures the error was 0.26 eV (30%) in HSE06-D3(BJ), 0.28 eV (33%) in rev-vdW-DF2, 0.48 eV (56%) in RPBE. Of 5 differences over 0.3 eV between those cases, r²SCAN+rVV10 had the right sign in 3, and was off by 0.45 eV (55%) on average. One reference was measured in supercritical CO₂, and one is our slope through two measured rates. No barrier of a metal precursor, or on a nitride, was checked. As a rough test of energies, one molecule's ligand exchanges in r²SCAN+rVV10 released this share of a whole cycle's measured heat, which includes the film's condensation: 72% for Al₂O₃. RPBE has no dispersion term, so can put a state that dispersion binds, as it does a large adsorbed molecule, far too high. The methods' agreement is therefore also counted without it. A value “on a cluster” is a hybrid's on the slab, corrected to the named method on a cluster that is cut from it, and so isn't independent of that hybrid's."], "members": [{"member": "Mo", "note": "Its own record lists a doubt.", "r²SCAN+rVV10": -0.43, "HSE06-D3(BJ)": -0.21, "rev-vdW-DF2": -0.37, "RPBE": -0.05}, {"member": "W", "note": "Its own record lists a doubt. In RPBE another of its products lies lower.", "r²SCAN+rVV10": -0.37, "HSE06-D3(BJ)": -0.21, "rev-vdW-DF2": -0.32, "RPBE": -0.14}], "agreement": {"margin": 0.03, "all methods but RPBE": {"on_each_member's_sign": {"agree": 2, "disagree": 0}, "on_each_pair's_order": {"agree": 0, "disagree": 0, "too_close_to_tell": 1}}, "all methods": {"on_each_member's_sign": {"agree": 2, "disagree": 0}, "on_each_pair's_order": {"agree": 0, "disagree": 1}}, "HSE06-D3(BJ) against r²SCAN+rVV10": {"on_each_member's_sign": {"agree": 2, "disagree": 0}, "on_each_pair's_order": {"agree": 0, "disagree": 0, "too_close_to_tell": 1}, "mean_difference": 0.19, "mean_absolute_difference_as_percent_of_the_mean_size": 47.5, "mean_absolute_difference_in_changes_between_members_as_percent_of_their_mean_size": 100.0}, "rev-vdW-DF2 against r²SCAN+rVV10": {"on_each_member's_sign": {"agree": 2, "disagree": 0}, "on_each_pair's_order": {"agree": 1, "disagree": 0}, "mean_difference": 0.055, "mean_absolute_difference_as_percent_of_the_mean_size": 13.7, "mean_absolute_difference_in_changes_between_members_as_percent_of_their_mean_size": 16.7}, "RPBE against r²SCAN+rVV10": {"on_each_member's_sign": {"agree": 2, "disagree": 0}, "on_each_pair's_order": {"agree": 0, "disagree": 1}, "mean_difference": 0.305, "mean_absolute_difference_as_percent_of_the_mean_size": 76.2, "mean_absolute_difference_in_changes_between_members_as_percent_of_their_mean_size": 250.0}}}]}